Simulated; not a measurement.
{"formula": "Fe2O2(TeO3)", "space_group": "P2_1/c", "property": "magnetic ordering temperature, exchange couplings and magnons", "method": {"name": "r²SCAN linear response, with a classical Monte Carlo", "program": "The DFT code and UppASD 6.0.2"}, "notes": ["The spins are turned slightly, with all the electrons free to relax, and the energy is mapped on E = −Σ J e·e over pairs of unit vectors, so a positive J favours parallel spins.", "The magnons are from linear spin-wave theory without anisotropy.", "The response leaves out the U with which the crystal was relaxed.", "The Curie–Weiss temperature is much rougher than an ordering temperature, and can have the wrong sign where couplings compete.", "A coupling's neighbours are the number of such pairs that an atom of its first site has, on average.", "With the same couplings, quantum spins S would have mean-field and Curie–Weiss temperatures (S + 1)/S times as large as these classical ones.", "An element's sites are numbered as they come in the structure.", "The values leave out spin–orbit coupling.", "The remaining notes are on the crystal's structure and ground state.", "In our tests on oxides, the gap in r²SCAN with a U missed measured ones by 0.5 eV on average, and was about as often too wide as too narrow.", "r²SCAN+U can choose the wrong magnetic order, or give one to a crystal that really has none."], "values": {"neel_temperature_K": 328, "mean_field_temperature_K": 648, "curie_weiss_temperature_K": -751, "model_keeps_the_order": true, "magnon_bandwidth_meV": 85, "fastest_magnon_speed_km_per_s": 19, "slowest_magnon_speed_km_per_s": 10, "mean_spins_with_what_they_induce_μB": {"Fe1": 4.73, "Fe2": 4.83}, "chief_couplings": [{"pair": "Fe1–Fe2", "distance_Å": 2.98, "neighbours": 1, "spins": "parallel", "J_meV": -1.4}, {"pair": "Fe1–Fe2", "distance_Å": 3.16, "neighbours": 1, "spins": "parallel", "J_meV": -12.8}, {"pair": "Fe1–Fe2", "distance_Å": 3.16, "neighbours": 1, "spins": "opposed", "J_meV": -2.7}, {"pair": "Fe1–Fe2", "distance_Å": 3.45, "neighbours": 1, "spins": "opposed", "J_meV": -51.2}, {"pair": "Fe1–Fe2", "distance_Å": 3.87, "neighbours": 1, "spins": "opposed", "J_meV": -58.4}, {"pair": "Fe1–Fe2", "distance_Å": 6.54, "neighbours": 1, "spins": "opposed", "J_meV": -2.7}, {"pair": "Fe1–Fe1", "distance_Å": 3.1, "neighbours": 1, "spins": "opposed", "J_meV": -3.9}, {"pair": "Fe1–Fe1", "distance_Å": 3.51, "neighbours": 2, "spins": "opposed", "J_meV": -49.2}, {"pair": "Fe2–Fe2", "distance_Å": 3.11, "neighbours": 1, "spins": "opposed", "J_meV": -9.2}]}, "structure": {"cell": {"a": 7.699, "b": 4.955, "c": 10.878, "beta": 103.07}, "sites": [["Fe", "4e", 0.0322, 0.0634, 0.3675], ["Fe", "4e", 0.1838, 0.04, 0.0928], ["Te", "4e", 0.3582, 0.5513, 0.3359], ["O", "4e", 0.0519, 0.7505, 0.4847], ["O", "4e", 0.0945, 0.625, 0.7308], ["O", "4e", 0.2321, 0.1056, 0.6851], ["O", "4e", 0.2594, 0.2078, 0.9362], ["O", "4e", 0.4233, 0.6293, 0.6576]], "relaxed_in": "r²SCAN+U (U = 2.5 eV on Fe)", "starting_structure": "a calculated one from the Materials Project"}, "ground_state": {"method": "r²SCAN+U", "program": "dft", "energy_above_hull_meV_per_atom": 1, "magnetic_order": "antiferromagnetic"}, "notes_on_the_results": {"notes": ["In this calculation it is an insulator. The moments on O2 (0.10 μB), O3 (0.16 μB) and O5 (0.11 μB) count as induced, and not as spins. Induced moments are by Hirshfeld's partitioning.", "All of one atom's couplings add up to: Fe1 +201, Fe2 +117 meV. In such a sum each counts as positive where it favours this order. The model fades them out between 7 and 14 Å, and each sum is of the faded ones, though the chief couplings are given whole. In the model, parallel spins lie 177 meV per spin above this order, with the structure held.", "In the model this order is stable against every small turn, so no spiral, canting or other order lies lower.", "The response is on a k-mesh of 50 points, with a smearing of 0.05 eV.", "For Cr, Mn, Fe and Ni, r²SCAN's couplings are usually too strong (judging by Alaei et al., arXiv:2504.15764). Classical spins order too low, which partly hides that in the temperature."]}, "run_times": {"this_property": ["r²SCAN single point (32 atoms, 36 k-points, spin-polarised, light settings): 19 s on 16 vCPUs (AMD EPYC).", "r²SCAN single point with exchange couplings (32 atoms, 50 k-points, spin-polarised): 12 min on 16 vCPUs (Intel Xeon).", "UppASD, classical Heisenberg Monte Carlo temperature scan with the model's ground state and spin waves (8 spins and 892 couplings per cell, supercells of some thousands of spins): 2.2 min on 2 vCPUs (AMD EPYC).", "Together these used 3.3 vCPU-hours."]}}